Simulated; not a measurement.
{"formula": "C13H17N3O", "space_group": "Cc", "property": "band gap under pressure", "method": {"name": "r²SCAN+rVV10, from cells of slightly less and more volume with the shape and atoms relaxed, at 0 K", "program": "dft", "known_error": "In our tests of r²SCAN on nine mostly stiff crystals without moments, the gap's dE/d ln V was on average 1.0 eV from the measured one and its dE/dP 7 meV per GPa, though a soft crystal's error per GPa can be many times that."}, "notes": ["Its molecules, chains or layers are only weakly bound to one another, so the modulus, and any slope per GPa, is rough.", "The remaining notes are on the crystal's structure and ground state.", "In a crystal of molecules, the gap in r²SCAN+rVV10 was typically 35 to 45% narrower than by G₀W₀ in our tests."], "values": {"gap_slope_with_pressure_meV_per_GPa": -113, "gap_slope_with_log_volume_eV": 1.34, "least_direct_gap_slope_with_log_volume_eV": 1.22, "hydrostatic_bulk_modulus_GPa": 11.8}, "structure": {"cell": {"a": 15.325, "b": 9.556, "c": 7.873, "beta": 97.79}, "sites": [["C", "4a", 0, 0.0615, 0], ["C", "4a", 0.0513, 0.1967, 0.0447], ["C", "4a", 0.0612, 0.2968, 0.8915], ["C", "4a", 0.0968, 0.4256, 0.9959], ["C", "4a", 0.1165, 0.2467, 0.7705], ["C", "4a", 0.1435, 0.1598, 0.1358], ["C", "4a", 0.1924, 0.4061, 0.0741], ["C", "4a", 0.1986, 0.2859, 0.2032], ["C", "4a", 0.3646, 0.3319, 0.5803], ["C", "4a", 0.3747, 0.1, 0.7372], ["C", "4a", 0.3869, 0.1625, 0.9067], ["C", "4a", 0.402, 0.4178, 0.445], ["C", "4a", 0.4109, 0.8081, 0.1028], ["H", "4a", -0.0031, 0.3187, 0.8177], ["H", "4a", 0.0091, -0.0056, 0.1136], ["H", "4a", 0.0314, 0.0058, 0.9031], ["H", "4a", 0.085, 0.4773, 0.4238], ["H", "4a", 0.1361, 0.0887, 0.2415], ["H", "4a", 0.1767, 0.1004, 0.0441], ["H", "4a", 0.1751, 0.3222, 0.3207], ["H", "4a", 0.2163, 0.5033, 0.1371], ["H", "4a", 0.2327, 0.3858, 0.972], ["H", "4a", 0.267, 0.2538, 0.2371], ["H", "4a", 0.2942, 0.3123, 0.5469], ["H", "4a", 0.3041, 0.0834, 0.6988], ["H", "4a", 0.3735, 0.3883, 0.7023], ["H", "4a", 0.37, 0.4801, 0.9329], ["H", "4a", 0.3897, 0.366, 0.32], ["H", "4a", 0.3984, 0.1338, 0.4813], ["H", "4a", 0.4073, -0.0017, 0.7428], ["O", "4a", 0.0424, 0.4298, 0.1316], ["N", "4a", 0.006, 0.7102, 0.6545], ["N", "4a", 0.1599, 0.2058, 0.672], ["N", "4a", 0.3958, 0.212, 0.0418]], "relaxed_in": "r²SCAN+rVV10", "starting_structure": "a measured one from the Crystallography Open Database"}, "ground_state": {"method": "r²SCAN+rVV10", "program": "dft", "energy_above_hull_meV_per_atom": 228, "band_gap_eV": 4.52, "magnetic_order": "none"}, "notes_on_the_results": {"notes": ["With 2% less and more volume (steps of 0.02 in ln V), and the shape and atoms relaxed, the pressure changes by +0.26 and −0.21 GPa, which is a bulk modulus of 11.8 GPa. Each 1% of volume changes a by 0.27%, b by 0.60% and c by 0.11%, and the angles too.", "The r²SCAN+rVV10 gap changes by −27 meV when squeezed and by +26 meV when stretched, so dE/d ln V is 1.34 eV and dE/dP is −113.3 meV per GPa.", "The least direct gap changes by −25 meV when squeezed and by +24 meV when stretched, so its dE/d ln V is 1.22 eV and its dE/dP is −103.4 meV per GPa.", "The remaining notes are on the crystal's structure and ground state.", "Its volume ends 6% smaller than in the measured structure from which it began. The calculation leaves out thermal and zero-point expansion."]}, "run_times": {"this_property": ["r²SCAN+rVV10 relaxation in a fixed cell, 9 runs (68 atoms, 72 k-points): from 47 s (1 step) to 2.2 min (7 steps) on 16 vCPUs (Intel Xeon), summing to 14 min.", "r²SCAN+rVV10 single point with band energies, 3 runs (68 atoms): from 30 s (18 k-points, bands at 25 k-points) to 47 s (24 k-points, bands at 36 k-points) on 16 vCPUs (Intel Xeon), summing to 2.0 min.", "Together these used 4.4 vCPU-hours."]}}